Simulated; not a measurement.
{"subject": "Diffusion of one In adatom on monolayer 1T-SnS₂", "series": ["Adatoms on monolayer 1T-SnS₂, in which the adatom changes", "In adatoms on free-standing monolayers, in which the monolayer changes"], "substrate": "The cell has Sn₁₆S₃₂ and one adatom, in 14.62 × 14.62 Å at 60°, and is 18.4 Å high. The sheet is free-standing, with no atom held, and its unstrained r²SCAN+rVV10 lattice constant is 3.655 Å. The clean slab was relaxed in each semilocal method, also from one random shake, which found nothing lower by over 0.02 eV.", "method": {"r²SCAN+rVV10": "Plane-wave PAW in our DFT code, with a cutoff of 450 eV (the middle of a smooth one), 2 × 2 k-points centred on Γ, Gaussian smearing of 0.01 eV extrapolated to zero, and a dipole correction. Spin is collinear, with a free moment. Each site and saddle is converged to 0.03 eV/Å on DFT's own forces, and each saddle's DFT curvature along its path is negative or nearly zero, unless a doubt says otherwise. Forces had an SCF tolerance of 1e-6 eV an atom, which is looser than the default. Each energy had the default, and the program's search for lower electronic states.", "rev-vdW-DF2": "Converged in the same way at its own lattice constant (+0.8%), with a cutoff of 420 eV. Its points began at r²SCAN+rVV10's, and it had no search of its own for other sites or paths.", "PBEsol": "Converged in the same way at its own lattice constant (-0.3%), with a cutoff of 420 eV. Its points began at r²SCAN+rVV10's, and it had no search of its own for other sites or paths.", "HSE06+D3(BJ)": "Single points on r²SCAN+rVV10's structures, at 420 eV, with the search for lower electronic states. D3 has its published weights, under which its coefficients can jump along a path, so the barriers are HSE06's without it. Only each route's highest saddle was repeated.", "search": "The learned potential PET-MAD-S v1.6.0, corrected to this case's 18 r²SCAN+rVV10 points, proposed the structures. From 8 unlike places it found 2 sites and traced 2 paths between sites. Exchange with the surface's atoms isn't covered. Every energy here is DFT's, but which sites a saddle joins, and the stability of each point in other directions, rest on that corrected potential.", "left_out": "The energies have no zero-point or thermal part, and no spin–orbit coupling. The cell is neutral, and the surface has no defects but those named."}, "known_errors": ["Against 87 measured barriers on flat faces, mostly of metals, r²SCAN+rVV10's median error is 26% (0.08 eV), more often too high than too low, which misses our mark of 20%. Between cases that share an adatom or a substrate and differ by over 0.1 eV, it has the right order in 169 of 186 pairs, with a mean error of 47% of the mean difference. The measurements have errors too, and those of different laboratories sometimes differ severalfold. Only 9 of them aren't on metals (Ge(001), Si(001), TiO2(110), graphene), and there the median error is 31% (0.09 eV), or 26% in PBEsol.", "Against 26 measured adsorption energies of metal atoms, nearly all on metals, r²SCAN+rVV10's median error is 26% (0.53 eV; always guessing the measured median gives 15%), and it binds too strongly in 21. That misses our mark of 10%.", "A harder search from other starts, begun on another potential, was made for 10 random cases of this sort. It changed 1 of 8 barriers by over 0.03 eV (+0.03 eV), and 1 more had a value in only one of the searches. Rearranged structures are only met by chance, and it met one over 0.1 eV below the usual search's lowest in none of those cases. In one its lowest site was 0.4 eV (15%) higher.", "In 5 random cases on sheets, a wider cell changed barriers by a mean of 0.01 eV (2% of their mean size) and at most 0.02 eV, and adsorption energies by a mean of 0.03 eV (1% of their mean size) and at most 0.08 eV. In 1 case the larger cell gave no barrier."], "meanings": "An adsorption energy is from the clean slab and the free atom, and is negative where the atom binds. A barrier for hopping is the highest saddle on the lowest route that was found from the adatom's lowest site to a copy of it, less that site's energy. A structure counts as rearranged, and not as a site, if an atom of the slab has left its place, or if the adatom lies over 2 Å below where it would touch the slab from above (by covalent radii).", "doubts": ["Some of these results are doubtful; see the notes after them."], "energies_eV": {"barrier for hopping, in the easiest direction": {"r²SCAN+rVV10": 0.127, "rev-vdW-DF2": 0.12, "PBEsol": 0.149, "HSE06": 0.105}, "adsorption energy": {"r²SCAN+rVV10": -2.363, "rev-vdW-DF2": -2.546, "PBEsol": -2.569, "HSE06+D3(BJ)": -2.34}}, "agreement_between_methods": ["The barrier for hopping spans 0.044 eV among these 4 methods, or 35% of their mean size.", "The adsorption energy spans 0.229 eV among these 4 methods, or 9% of their mean size.", "They agree on the sign of each energy that more than one of them gives."], "second_code": "r²SCAN+rVV10 single points in VASP, on our DFT code's structures in that functional, at 600 eV and with its own PAW datasets, put the barrier for hopping in the easiest direction at 0.125 eV. That is -0.002 eV (-1%) from our DFT code's, and VASP's largest force on a free atom is 0.07 eV/Å.", "rates_per_second": {"about": "At 25, 100, 250 and 400 °C, for crossing one copy of that saddle from the site that its barrier counts from, by transition-state theory with no tunnelling or recrossing. Every method takes r²SCAN+rVV10's prefactors, which treat the adatom alone, on a held slab, as a quantum harmonic oscillator. The prefactors haven't been checked against measurements, and an error of 0.1 eV in a barrier changes a rate 49-fold at 25 °C and 5.6-fold at 400 °C.", "hopping, in the easiest direction": {"prefactor": "1.2e12, 1.2e12, 1.2e12, 1.2e12 (from vibrations of 1.5, 1.5 and 2.6 THz at the site, and 1.7 and 2.8 THz across the saddle)", "note": "The barrier is under 3 kT from 250 °C in r²SCAN+rVV10, rev-vdW-DF2 and HSE06, and from 400 °C in PBEsol. The motion is then no longer by separate hops, and the rate is only a scale.", "r²SCAN+rVV10": "8.6e9, 2.3e10, 7.2e10, 1.4e11", "rev-vdW-DF2": "1.1e10, 2.9e10, 8.4e10, 1.5e11", "PBEsol": "3.7e9, 1.2e10, 4.4e10, 9.2e10", "HSE06": "2.0e10, 4.6e10, 1.2e11, 2.0e11", "fastest_over_slowest": "5.5, 3.9, 2.7, 2.1"}}, "routes_in_r²SCAN+rVV10": {"barrier for hopping, in the easiest direction": "Routes of this height span the whole plane. On the corrected potential one of them has 2 moves, of 2.1 and 2.1 Å, and advances by (1.8, -3.2) Å."}, "sites_and_saddles_in_r²SCAN+rVV10": {"lowest site": {"place": "the site above a chalcogen of the lower plane", "nearest_neighbours_A": "3 S at 2.91", "height_over_the_clean_slab's_outermost_atom_A": 2.03, "most_displaced_atom_of_the_slab": "Sn, by 0.06 Å", "adatom's_Bader_charge_e": 0.7, "adatom's_Hirshfeld_moment_muB": 0.0, "cell's_moment_muB": 0.47, "atoms_around_the_adatom_A": "In 0.00 0.00 0.00; S 1.81 -1.04 -2.02; S -1.81 -1.04 -2.02; S 0.00 2.09 -2.02; Sn 0.00 -2.13 -3.53; Sn 1.85 1.07 -3.54; Sn -1.85 1.07 -3.54"}, "saddle of the hop": {"energy_over_the_lowest_site_eV": 0.127, "place": "0.9 Å from the site above Sn", "nearest_neighbours_A": "2 S at 2.83, 1 S at 3.67, 1 Sn at 3.85", "height_over_the_clean_slab's_outermost_atom_A": 2.14, "most_displaced_atom_of_the_slab": "Sn, by 0.12 Å", "adatom's_Bader_charge_e": 0.71, "adatom's_Hirshfeld_moment_muB": 0.0, "cell's_moment_muB": 0.45, "adatom's_rough_share_of_the_motion_along_the_path": 0.97, "atoms_around_the_adatom_A": "In 0.00 0.00 0.00; S -1.81 0.11 -2.17; S 1.81 0.11 -2.17; S 0.00 -2.99 -2.14; Sn 0.00 -0.95 -3.73; S 0.00 3.25 -2.12"}, "other site 1": {"energy_over_the_lowest_site_eV": 0.052, "place": "the site above Sn", "nearest_neighbours_A": "3 S at 2.93, 1 Sn at 3.68", "height_over_the_clean_slab's_outermost_atom_A": 2.07, "most_displaced_atom_of_the_slab": "Sn, by 0.14 Å", "adatom's_Bader_charge_e": 0.71, "adatom's_Hirshfeld_moment_muB": 0.0, "atoms_around_the_adatom_A": "In 0.00 0.00 0.00; S 0.00 -2.06 -2.08; S -1.78 1.03 -2.08; S 1.78 1.03 -2.08; Sn 0.00 0.00 -3.68; S 0.00 4.22 -2.06; S -3.65 -2.11 -2.06; S 3.65 -2.11 -2.06"}}, "clean_surface": {"band_edges_on_a_Γ_centred_3x3_mesh_from_the_vacuum_eV": {"r²SCAN+rVV10": [-7.12, -5.16], "HSE06+D3(BJ)": [-7.41, -4.94]}, "the_same_at_the_k_points_of_the_adatom's_runs,_which_can_miss_the_edges": {"r²SCAN+rVV10": [-7.12, -5.16], "HSE06+D3(BJ)": [-7.41, -4.94]}}, "free_atom": {"moment_muB": {"r²SCAN+rVV10": 1.0, "rev-vdW-DF2": 1.0, "PBEsol": 1.0, "HSE06+D3(BJ)": 1.0}}, "notes_on_the_results": {"doubts": ["In r²SCAN+rVV10 the lowest site, saddle of the hop and other site 1 have partly filled or nearly touching levels, so the energy and moment there may depend on the cell and the k-mesh, and no polaron was sought.", "For the lowest site, the program warned in HSE06+D3(BJ) that D3's coefficients switch near this geometry, which affects the adsorption energy.", "For the lowest site and saddle of the hop, the program warned in HSE06+D3(BJ) of excitonic instability.", "For the lowest site and saddle of the hop, the program warned in HSE06+D3(BJ) that the state's uneven filling of the k-points may be an artefact of exact exchange.", "In HSE06+D3(BJ) the lowest site and saddle of the hop have partly filled or nearly touching levels, so the energy and moment there may depend on the cell and the k-mesh, and no polaron was sought."]}, "run_times": ["r²SCAN+rVV10 scan of a sheet's lattice constant in our DFT code (3 atoms): 14 s on 8 vCPUs (AMD EPYC).", "r²SCAN+rVV10 relaxation of a clean slab in our DFT code (48 atoms): 58 s on 16 vCPUs (AMD EPYC).", "search for sites and paths on the learned potential PET-MAD-S v1.6.0 (49 atoms): 23 s on 8 vCPUs (Intel Xeon).", "r²SCAN+rVV10 single points that steer the search in our DFT code, 4 runs (49 atoms): 11 s each on one H100.", "search for sites and paths on the learned potential PET-MAD-S v1.6.0, corrected to the DFT points so far, 2 runs (49 atoms): 120 to 129 s each on 8 vCPUs (AMD EPYC, Intel Xeon).", "r²SCAN+rVV10 points that settle a minimum, and its search for lower states, in our DFT code, 2 runs (49 atoms): 37 to 45 s each on one H100.", "r²SCAN+rVV10 points that settle a saddle, and its search for lower states, in our DFT code (49 atoms): 34 s on one H100.", "r²SCAN+rVV10 single point of a clean slab, with the search for lower states, in our DFT code (48 atoms): 44 s on 16 vCPUs (AMD EPYC).", "r²SCAN+rVV10 states of a free atom in our DFT code (1 atoms): 169 s on 8 vCPUs (AMD EPYC).", "r²SCAN+rVV10 single point of a clean slab, for its band edges, in our DFT code (48 atoms): 8 s on one H200.", "r²SCAN+rVV10 single points for the adatom's vibrations in our DFT code, 2 runs (49 atoms): 14 to 16 s each on one H100.", "rev-vdW-DF2 scan of a sheet's lattice constant in our DFT code (3 atoms): 21 s on 8 vCPUs (AMD EPYC).", "rev-vdW-DF2 relaxation of a clean slab in our DFT code, 2 runs (48 atoms): 14 to 67 s each on 16 vCPUs (AMD EPYC).", "rev-vdW-DF2 single point of a clean slab, with the search for lower states, in our DFT code (48 atoms): 38 s on 16 vCPUs (AMD EPYC).", "rev-vdW-DF2 states of a free atom in our DFT code (1 atoms): 131 s on 8 vCPUs (AMD EPYC).", "rev-vdW-DF2 points that settle a minimum, and its search for lower states, in our DFT code, 2 runs (49 atoms): 20 to 22 s each on one H100.", "rev-vdW-DF2 points that settle a saddle, and its search for lower states, in our DFT code (49 atoms): 32 s on one H100.", "PBEsol scan of a sheet's lattice constant in our DFT code (3 atoms): 15 s on 8 vCPUs (AMD EPYC).", "PBEsol relaxation of a clean slab in our DFT code, 2 runs (48 atoms): 8 to 37 s each on 16 vCPUs (AMD EPYC).", "PBEsol single point of a clean slab, with the search for lower states, in our DFT code (48 atoms): 32 s on 16 vCPUs (AMD EPYC).", "PBEsol states of a free atom in our DFT code (1 atoms): 49 s on 8 vCPUs (AMD EPYC).", "PBEsol points that settle a minimum, and its search for lower states, in our DFT code, 2 runs (49 atoms): 22 to 27 s each on one H100.", "PBEsol points that settle a saddle, and its search for lower states, in our DFT code (49 atoms): 34 s on one H100.", "HSE06+D3(BJ) single point of a clean slab, with the search for lower states, in our DFT code (48 atoms): 22 s on one H200.", "HSE06+D3(BJ) states of a free atom in our DFT code (1 atoms): 73 s on 8 vCPUs (AMD EPYC).", "HSE06+D3(BJ) single point of a clean slab, for its band edges, in our DFT code (48 atoms): 8 s on one H200.", "HSE06+D3(BJ) single points, with the search for lower states, in our DFT code (49 atoms): 36 s on one H100."]}